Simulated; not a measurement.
{"formula": "CsNdO2", "space_group": "P6_3/mmc", "property": "refractive index and optical absorption", "method": {"name": "r²SCAN by independent particles, moved to HSE06's gap, without excitons, local fields, phonons or spin–orbit coupling", "program": "our DFT code"}, "notes": ["The 4f electrons of Nd are held in the core, so every transition from or to them is missing, and the real crystal can absorb light below these onsets.", "The remaining notes are on the crystal's structure and ground state.", "Nd is calculated as trivalent, with its 4f electrons held in the core, so their moment and levels are left out. Its PAW file is pslibrary's, regenerated with an added f projector that was set by agreement with VASP.", "The gap in r²SCAN is usually too narrow, but the 4f levels that are left out, above all Pr's and Tb's, can really lie inside a wide gap, and make the real one narrower still."], "caution": "The crystal's structure or ground state is in some doubt; see the notes after the results.", "structure": {"cell": {"a": 3.684, "c": 13.791}, "sites": [["Cs", "2c", "1/3", "2/3", 0.25], ["Nd", "2a", 0, 0, 0], ["O", "4f", "1/3", "2/3", 0.5855]], "relaxed_in": "r²SCAN", "starting_structure": "a measured one from the Crystallography Open Database"}, "values": {"refractive_index_at_long_wavelengths": 1.93, "electronic_permittivity": 3.74, "refractive_index_at_589_nm": 1.97, "refractive_index_at_589_nm_by_polarisation": {"across c": 1.99, "along c": 1.93}, "birefringence_at_long_wavelengths": 0.061, "birefringence_at_589_nm": 0.063, "abbe_number": 33, "onset_of_direct_absorption_at_1_per_μm_eV": 4.37, "onset_above_band_gap_eV": 0.12, "onset_of_direct_absorption_at_10_per_μm_eV": 5.27, "direct_absorption_at_589_nm_per_μm": 0, "efficiency_of_an_ideal_solar_cell_0.5_μm_thick_by_direct_absorption_percent": 0.0}, "ground_state": {"method": "r²SCAN", "program": "our DFT code", "energy_above_hull_meV_per_atom": 0, "magnetic_order_without_4f_moments": "none"}, "notes_on_the_results": {"notes": ["Every transition is moved up by 0.91 eV, which makes the least direct gap 4.32 eV, as in HSE06. The band gap in HSE06 is 4.25 eV, and without phonons nothing is absorbed between the two.", "The transition across r²SCAN's least direct gap, at M, is weak: its Kane energy 2|p|²/m is 0.42 eV, as a mean over polarisations (0.00 across c and 1.2 along c). The first transition at that point whose mean Kane energy is 1 eV or more lies 1.25 eV higher.", "Some polarisation reaches 1 per μm at 4.32 eV, and at 4.49 eV all of them do, a spread of 0.16 eV. By axis, it is first reached at 4.49 eV across c and 4.32 eV along c.", "Up to 11 eV, the mean ε₂, smoothed, has peaks of 3.7 at 7.0 eV, 5.3 at 8.9 eV and 4.5 at 10.5 eV.", "The onsets share the error of HSE06's gap. In our tests on crystals other than halides to which it gave 4 to 6 eV, HSE06 missed 14 measured band gaps by 0.4 eV on average, nearly always too narrow, and 28 edges of absorption by as much, either way.", "The remaining notes are on the crystal's structure and ground state.", "Only estimates put some other structures of this formula higher, so one may still be lower. They rest partly on a stored DFT result in VASP's r²SCAN, shifted by a fit to the scale of our DFT code's r²SCAN, and partly on a structure that a learned potential relaxed, and DFT didn't."], "on_the_method": {"known_error": "We have no test with 4f electrons held in the core, and in our tests on 54 other crystals with direct gaps over 1.2 eV, it missed the refractive index measured below the gap by 3% on average."}}, "run_times": {"this_property": ["Our DFT code, HSE06 single point with band energies (8 atoms, 50 k-points, bands at 5 k-points): 47 s on 16 vCPUs (AMD EPYC).", "Our DFT code, r²SCAN single point with independent-particle optics, 2 runs (8 atoms, 128 k-points): 8 s (1 k-point for the optics, 26 empty bands) and 2.2 min (42 empty bands) on 4 vCPUs.", "Together these used 22 vCPU-minutes."]}}